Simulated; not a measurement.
{"formula": "AgPdRhO4", "space_group": "Imma", "property": "electronic permittivity and Born charges", "method": {"name": "HSE06 perturbation theory, with the ions held, on the structure from r²SCAN", "program": "dft", "known_error": "In our tests of HSE06 on 19 crystals without moments, the electronic permittivity was typically 2% from the measured one, and at worst 35% too low."}, "notes": ["The indices and the reflectance, at normal incidence, hold well below the gap and above the vibrations, and the polarisability is by Clausius and Mossotti's relation. A single permittivity is a mean over directions, and the single index and the reflectance follow from the mean electronic permittivity. The principal indices are listed lowest first, and the birefringence is their spread.", "Tensors have x along a and y in the plane of a and b, and a Born tensor is that of the atom at its site's listed position, with a row for each direction of the field. An element's sites are numbered in the structure's order.", "The structure's stability wasn't tested in HSE06.", "The remaining notes are on the crystal's structure and ground state.", "r²SCAN puts Cu's and Ag's filled d levels too high, so such a compound's gap is typically 0.8 to 1.5 eV too narrow, and can close."], "caution": "Some of these results are doubtful; see the notes after them.", "structure": {"cell": {"a": 6.246, "b": 6.291, "c": 8.769}, "sites": [["Ag", "4e", 0, 0.25, 0.6283], ["Pd", "4a", 0, 0, 0], ["Rh", "4c", 0.25, 0.25, 0.25], ["O", "8h", 0, 0.0427, 0.2299], ["O", "8i", 0.2096, 0.25, 0.0187]], "relaxed_in": "r²SCAN", "starting_structure": "a calculated one from the Alexandria database"}, "values": {"electronic_permittivity": 9.0, "refractive_index": 3.0, "principal_refractive_indices": [2.837, 3.023, 3.132], "birefringence": 0.296, "reflectance_below_the_gap": 0.25, "electronic_polarisability_Å3_per_formula_unit": 15.0, "electronic_permittivity_tensor": [[8.05, 0, 0], [0, 9.81, 0], [0, 0, 9.14]], "born_charges_e": [{"site": "Ag", "mean": 1.21, "tensor": [[1.13, 0, 0], [0, 1.3, 0], [0, 0, 1.2]]}, {"site": "Pd", "mean": 3.7, "tensor": [[1.16, 0, 0], [0, 6.33, 2.33], [0, 2.06, 3.62]]}, {"site": "Rh", "mean": 2.77, "tensor": [[3.88, 0, 1.76], [0, 1.8, 0], [2.21, 0, 2.64]]}, {"site": "O1", "mean": -1.89, "tensor": [[-1.98, 0, 0], [0, -1.5, -0.57], [0, -0.88, -2.2]]}, {"site": "O2", "mean": -1.95, "tensor": [[-1.1, 0, -0.73], [0, -3.22, 0], [-0.56, 0, -1.53]]}]}, "ground_state": {"method": "r²SCAN", "program": "dft", "energy_above_hull_meV_per_atom": 43, "magnetic_order": "none"}, "notes_on_the_results": {"notes": ["Where the gap without exact exchange is narrow or closed, as it is here, HSE06's electronic permittivity can be far off."]}, "run_times": {"this_property": ["HSE06 single point (14 atoms, 48 k-points): 23 s on 16 vCPUs (Intel Xeon).", "HSE06 DFPT permittivity and Born charges with their ground state (14 atoms, 48 k-points, further k-points of its own for the field's response): 3.9 min on 16 vCPUs (Intel Xeon).", "Together these used 69 vCPU-minutes."]}}